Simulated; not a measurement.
{"formula": "CsAsTe2", "space_group": "P2_1/c", "property": "electric field gradients and quadrupole couplings", "method": {"name": "r²SCAN+rVV10", "program": "dft", "known_error": "In our tests on 74 crystals, 83 quadrupole couplings of various elements lay typically 10% from the measured ones, and within 25% four times in five, though small ones can be far off."}, "notes": ["The gradients are for atoms at rest. Vzz is the tensor's principal value of largest size. A coupling is the size of eQVzz/h, for the isotope's tabulated quadrupole moment Q (Stone, IAEA, INDC(NDS)-0833, 2021). A site's number counts its element's sites in the structure's order.", "Spin–orbit coupling is left out, which can move the gradients at and beside Te. In our tests it moved some heavy elements' by next to nothing, and Bi's in Bi₂Se₃ by over half.", "The remaining notes are on the crystal's structure and ground state.", "Without spin–orbit coupling, a narrow gap in r²SCAN+rVV10 of a compound of Sb, Te, Hg or Tl can be too wide as well as too narrow."], "caution": "Some of these results are doubtful; see the notes after them.", "values": {"sites": {"Cs": {"Vzz_1e21_V_per_m2": 3.23, "asymmetry": 0.85, "isotope": "133Cs", "quadrupole_coupling_size_MHz": 0.268, "highest_NQR_line_MHz": 0.053}, "As": {"Vzz_1e21_V_per_m2": -10.9, "asymmetry": 0.76, "Vzz_axis": "at 52° to its shortest bond (to Te)", "isotope": "75As", "quadrupole_coupling_size_MHz": 82.1, "highest_NQR_line_MHz": 44.8}, "Te1": {"Vzz_1e21_V_per_m2": -57.4, "asymmetry": 0.88}, "Te2": {"Vzz_1e21_V_per_m2": 53.9, "asymmetry": 0.6}}}, "structure": {"cell": {"a": 7.657, "b": 10.553, "c": 7.749, "beta": 102.29}, "sites": [["Cs", "4e", 0.1886, 0.0635, 0.2784], ["As", "4e", 0.4104, 0.6653, 0.3683], ["Te", "4e", 0.1813, 0.7434, 0.0413], ["Te", "4e", 0.3254, 0.072, 0.801]], "relaxed_in": "r²SCAN+rVV10", "starting_structure": "a calculated one from the Alexandria database"}, "ground_state": {"method": "r²SCAN+rVV10", "program": "dft", "energy_above_hull_meV_per_atom": 32, "magnetic_order": "none"}, "notes_on_the_results": {"notes": ["By Löwdin's projections, As's p orbital along the axis of Vzz holds 1.11 electrons, and the two across it 0.96 each on average. These counts move charge from anions to cations, so they compare only between sites with like neighbours, and to about 0.03 electron. In our tests an imbalance of under 0.2 electron followed the gradient poorly.", "Where the asymmetry is near 1, Vzz's sign and axis say little."]}, "run_times": {"this_property": ["r²SCAN+rVV10 single point with electric field gradients (16 atoms, 72 k-points): 22 s on 16 vCPUs (Intel Xeon).", "r²SCAN+rVV10 single point (16 atoms, 72 k-points): 46 s on 16 vCPUs (Intel Xeon).", "Together these used 18 vCPU-minutes."]}}